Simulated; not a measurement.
{"formula": "Sr4CoHfO8", "space_group": "Cmmm", "property": "surface energy and band edges", "of": {"face": "(0 0 1)", "terminations": ["half a plane of O, with Sr2CoO2 at 1.31 Å beneath it as cut", "half a plane of O, with Sr2HfO2 at 1.44 Å beneath it as cut"]}, "method": {"name": "r²SCAN+U (U = 2.3 eV on Co) on a slab", "program": "dft"}, "notes": ["The cut leaves half of one plane on each side, and a face that ends in a whole plane can have very different values.", "The cut breaks 22.9 Sr–O (2.67 to 2.76 Å), 2.9 Co–O (1.86 Å) and 2.9 Hf–O (2.03 Å) bonds per nm², for the two new faces together.", "The slab's two sides differ, so its energy and stress are their means, and any pair of numbers is in the order of the terminations.", "In the slab, the orbitals that have a U started from the crystal's own filling. The free atoms were slightly shaken. The outer ions' other fillings weren't searched, and one may lie lower.", "The slab is bare and stoichiometric. A learned potential (PET-OMat) chose its cut and starting positions, from which r²SCAN+U relaxed it, with its middle held.", "The values leave out spin–orbit coupling.", "The remaining notes are on the crystal's structure and ground state.", "In our tests on oxides, the gap in r²SCAN with a U missed measured ones by 0.5 eV on average, and was about as often too wide as too narrow.", "r²SCAN+U can choose the wrong magnetic order, or give one to a crystal that really has none."], "caution": "Some of these results are doubtful; see the notes after them.", "values": {"mean_surface_energy_J_per_m2": null, "ionisation_energy_eV": null, "electron_affinity_eV": null}, "structure": {"cell": {"a": 5.511, "b": 12.656, "c": 5.507}, "sites": [["Sr", "4i", 0, 0.3529, 0], ["Sr", "4j", 0, 0.1439, 0.5], ["Co", "2a", 0, 0, 0], ["Hf", "2c", 0.5, 0, 0.5], ["O", "4i", 0, 0.1541, 0], ["O", "4j", 0, 0.3354, 0.5], ["O", "8o", 0.2398, 0, 0.2382]], "relaxed_in": "r²SCAN+U (U = 2.3 eV on Co)", "starting_structure": "a guess, made by putting other elements into another crystal's structure, and relaxing or resizing it with learned potentials", "slab": {"atoms": 56, "thickness_A": 11.0, "surface_cell": {"a": 6.9, "b": 10.41, "gamma": 76.1}}}, "ground_state": {"method": "r²SCAN+U", "program": "dft", "energy_above_hull_meV_per_atom": 5, "magnetic_order": "antiferromagnetic"}, "notes_on_the_results": {"notes": ["The slab, or the cell that it's set against, may not have kept the crystal's state of spins and orbitals. So its figures are unreliable, and none is given as a value."], "on_the_method": {"known_error": "None applies, since it gives no value."}}, "run_times": {"this_property": ["The learned potential PET-OMat, first guess at the structure, which DFT may not use (28 atoms): 15 s on 4 vCPUs (AMD EPYC).", "The learned potential PET-OMat, screening and relaxations of candidate slabs, 5 runs: from 6 s (at most 96 atoms) to 6.6 min (at most 200 atoms, 6 faces) on 16 vCPUs (AMD EPYC), summing to 14 min.", "r²SCAN+U relaxation in a fixed cell, 8 runs (spin-polarised): from 57 s (28 atoms, 30 k-points, 6 steps) to 33 min (168 atoms, 4 k-points, cell with vacuum, 7 steps) on 16 vCPUs (AMD EPYC), summing to 48 min.", "r²SCAN+U single point, 10 runs (spin-polarised): from 14 s (28 atoms, 30 k-points) to 6.3 min (168 atoms, 4 k-points, cell with vacuum) on 16 vCPUs (AMD EPYC), summing to 17 min.", "r²SCAN+U single point with band energies (84 atoms, 8 k-points, bands at 22 k-points, spin-polarised, cell with vacuum): 4.2 min on 16 vCPUs (AMD EPYC).", "r²SCAN+U single point with band energies (28 atoms, 18 k-points, bands at 1 k-point, spin-polarised): 29 s on 4 vCPUs (AMD EPYC).", "HSE06 single point with band energies (28 atoms, 18 k-points, bands at 2 k-points, spin-polarised): 2.9 min on 16 vCPUs (AMD EPYC).", "HSE06 single point, unfinished (56 atoms, 6 k-points, spin-polarised, cell with vacuum): 20 h on 16 vCPUs (AMD EPYC).", "Together these used 343 vCPU-hours.", "These runs were for 3 cuts of its faces together."]}}